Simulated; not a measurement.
{"step": "CH3C(CH)CH* → CH3C(C)CH* + H*", "face": "Mo₃Si(110)", "about": "Part of a network of reactions for the thermal atomic layer deposition of Mo3Si on itself. The slab was cut from the crystal at rev-vdW-DF2's lattice (a = 4.891 Å), and is 6.7 Å thick, with its lowest 44% of atoms held and Si outermost. In rev-vdW-DF2 it had the lowest surface energy of 15 endings of 5 low-index faces that aren't polar, each in its smallest cell, at chemical potentials midway between those of the film's equilibria with its two neighbouring solids. In rev-vdW-DF2's tests of this slab with Cl, CO and an adatom, a finer k-mesh than the energies' moved an energy of adsorption by up to 0.008 eV (0.5%), a wider cell (where the site was the same) by 0.005 eV (0.3%), and more held layers by 0.05 eV (3.1%), where the percentages are of those energies' mean size.", "method": "Plane-wave PAW DFT in our DFT code. rev-vdW-DF2 made the structures and vibrations, from starts that learned potentials proposed, and r²SCAN+rVV10, optB88-vdW and RPBE are single points on those structures. optB88-vdW is close kin to rev-vdW-DF2, so their agreement shows little, and RPBE has no dispersion, so it binds large fragments too weakly. A star marks what is adsorbed. Each fragment is alone in its cell on a clean face, where a film that grows is crowded and rough. Energies are electronic, with no zero-point energy unless they say so. The slab is Mo48Si24, with its lowest 32 atoms held, in a cell of 1.35 nm² by 25 Å, with a dipole correction. Its k-mesh is 2×2 shifted for structures and 3×3 shifted for energies, which are extrapolated from a Gaussian smearing of 0.2 eV. Each energy had a search for lower electronic states. rev-vdW-DF2's also tested for a magnet, and the other methods have spin only where it found one. Wavenumbers are with the slab held still, so by the reduced mass the stretch of a bond to one of its atoms is too low, by up to about half where that atom is much the lighter. Reactants and products are each at their lowest found, and apart, from runs that aren't among those timed here. Atoms count as bonded within 1.22 times the sum of their covalent radii plus 0.1 Å, and hollows of different stacking aren't told apart.", "search": "The learned potential PET-MAD began 18 scans and 40 guesses with the bonds half made, and refined the lowest, which it also tried at 24 other places. Another learned potential climbed from 32 copies of the lowest tops. DFT tried 2 of the lowest paths, and a lower one may exist. Moves between sites and conformers are taken to be faster than the step. One calculator jumped between all these structures, which is the likely cause of any warning on its trajectory's energy.", "known_errors": ["Against 15 barriers of small molecules on Ru, Rh, Ir and NiAl, derived from measurements (three are those of functionals that match molecular beams, one of them RPBE), the mean absolute error was 0.41 eV (46% of the mean size) in rev-vdW-DF2, 0.50 (55%) in r²SCAN+rVV10, 0.35 (39%) in optB88-vdW and 0.16 (18%) in RPBE. On average rev-vdW-DF2 put the 7 from the gas 0.56 eV (77%) too low, the 5 splittings on the surface 0.29 eV (31%) too low and the 3 recombinations 0.28 eV (22%) too high. In rev-vdW-DF2, 29 differences between them of over 0.2 eV (0.87 on average) were 58% off, and 86% had the right sign. So rev-vdW-DF2 missed our pass mark (0.2 eV and 25%, with differences under 50% off and 85% right in sign). RPBE met it. Trends between faces are barely tested. No measured case had a halogen, a precursor or a large ligand, or was on Mo or a silicide.", "A random 162 steps were searched again on PET-MAD alone, about three times as hard and from another seed. In rev-vdW-DF2 its top was over 0.1 eV lower (about 14% of a typical barrier) in 24, and that much higher in 11. Only 10 of the lower ones were converged saddles that lead to the products, and those were at most 0.5 eV lower.", "As a test of the program alone, VASP made r²SCAN+rVV10 single points on the same structures for 1099 steps of smaller fragments without spin. Its barriers differed from our DFT code's by a mean 0.004 eV (0.6% of their mean size), and by at most 0.03."], "outcome": "The top is a saddle that was converged on DFT's forces, with a negative curvature along its mode. DFT relaxations from its two sides gave the structures before and after it. Those could stop at 0.05 eV/Å, so either may be a shelf and no true minimum.", "top_above_the_reactants_eV": {"rev-vdW-DF2": 0.72, "r²SCAN+rVV10": 0.81, "optB88-vdW": 0.79, "RPBE": 0.9, "range": "0.18 eV, 22% of their mean size (0.09 eV without RPBE)"}, "reaction_energy_eV": {"rev-vdW-DF2": 0.27, "r²SCAN+rVV10": 0.28, "optB88-vdW": 0.36, "RPBE": 0.46, "range": "0.19 eV, 55% of their mean size (0.09 eV without RPBE)", "signs": "agree"}, "rates": {"about": "By transition-state theory, at kT/h over the highest in free energy of the top and the two sides, with no tunnelling, diffusion or count of equivalent paths. Where two fragments meet, a constant is per site, and is to be multiplied by both coverages. The adsorbate's atoms vibrate harmonically on a rigid slab, with imaginary modes and those under 50 cm⁻¹ raised to that, which understates the entropy of what is loosely bound.", "°C": [200, 300, 400], "forward": {"rev-vdW-DF2_zero_point_change_to_the_top_eV": -0.14, "rev-vdW-DF2_prefactor_over_the_top_at_300_°C_per_s": "1.7e+12", "log10_rate_constant_per_s": {"rev-vdW-DF2": [5.9, 7.1, 7.9], "r²SCAN+rVV10": [5.0, 6.3, 7.3], "optB88-vdW": [5.2, 6.5, 7.4], "RPBE": [4.1, 5.5, 6.6], "range": [1.8, 1.6, 1.3], "range_without_RPBE": [0.9, 0.8, 0.6]}}, "backward": {"rev-vdW-DF2_zero_point_change_to_the_top_eV": -0.05, "rev-vdW-DF2_prefactor_over_the_top_at_300_°C_per_s": "1.5e+13", "log10_rate_constant_per_s": {"rev-vdW-DF2": [8.8, 9.6, 10.2], "r²SCAN+rVV10": [8.0, 9.0, 9.7], "optB88-vdW": [9.0, 9.8, 10.4], "RPBE": [9.0, 9.8, 10.3], "range": [1.0, 0.8, 0.7], "range_without_RPBE": [1.0, 0.8, 0.7]}}}, "in_rev-vdW-DF2": {"apart": {"CH3C(CH)CH*": "C to 1 Mo and 1 Si (×2)", "CH3C(C)CH*": "C to 2 Mo and 1 Si; C to 1 Mo; C to 1 Mo and 1 Si", "H*": "H to 3 Mo"}, "along_the_path": {"before": {"eV_against_the_top_on_the_structures_mesh": -0.42, "parting_C4–H5_Å": 1.15, "bonded": "C to 1 Mo and 1 Si; C to 1 Mo; C to 2 Mo and 1 Si; H to 1 Mo"}, "top": {"eV_against_the_top_on_the_structures_mesh": 0.0, "parting_C4–H5_Å": 1.75, "bonded": "C to 1 Mo and 1 Si; C to 1 Mo; C to 2 Mo and 1 Si; H to 1 Mo"}, "after": {"eV_against_the_top_on_the_structures_mesh": -0.3, "parting_C4–H5_Å": 2.77, "bonded": "C to 1 Mo and 1 Si; C to 1 Mo; C to 2 Mo and 1 Si; H to 1 Mo and 1 Si"}}, "at_the_top": {"bonds_to_the_slab_Å": {"C1–Si(s)": [1.86], "C1–Mo(s)": [2.4], "C3–Mo(s)": [2.37], "C4–Si(s)": [1.83], "C4–Mo(s)": [2.16, 2.29], "H5–Mo(s)": [1.74]}, "own_bonds_Å": {"C1–H2": 1.1, "C1–C3": 1.42, "C3–C4": 1.43, "C3–C6": 1.5, "C6–H7": 1.1, "C6–H8": 1.1, "C6–H9": 1.1}, "bader_charge_e": -2.06, "bader_charges_e": {"C1": -0.86, "H2": 0.04, "C3": -0.05, "C4": -1.12, "H5": -0.16, "C6": 0.04, "H7": 0.01, "H8": 0.02, "H9": 0.01}, "work_function_eV": {"clean": 4.7, "with_it": 4.42}, "d_band_centre_of_the_bonded_atoms_when_clean_eV": -0.28, "largest_move_of_a_slab_atom_Å": 0.2, "wavenumbers_cm-1": "575i 131 166 200 260 303 333 366 449 554 559 683 791 929 991 1008 1113 1316 1345 1352 1424 1431 1758 2932 2994 3025 3033", "structure_Å": "C1 0.00 0.00 1.41; H2 0.34 0.91 1.91; C3 -1.25 -0.56 1.78; C4 -1.67 -1.66 0.98; H5 -0.35 -2.79 1.21; C6 -2.06 -0.05 2.94; H7 -3.14 -0.20 2.76; H8 -1.79 -0.61 3.85; H9 -1.87 1.02 3.12; Mo(s) -1.47 0.09 -0.48; Si(s) 1.05 -0.73 0.06; Mo(s) -0.67 -2.90 -0.49; Si(s) -3.18 -2.12 0.05"}}, "run_times": ["a search for a fragment's poses with the learned potential PET-MAD (81 atoms): 1,089 s on 16 vCPUs (Intel Xeon).", "a search for a step's saddles with the learned potential PET-MAD (81 atoms): 1,056 s on 16 vCPUs (Intel Xeon).", "rev-vdW-DF2 search for a saddle and its ends in our DFT code, with the learned potential PET-MAD choosing the steps (81 atoms): 546 s on 16 vCPUs (AMD EPYC).", "rev-vdW-DF2 relaxation of a slab in our DFT code (72 atoms): 31 s on 16 vCPUs (AMD EPYC).", "rev-vdW-DF2 single point on a slab in our DFT code, with a search for lower electronic states, 3 runs (72 to 81 atoms): 15 to 274 s each on 16 vCPUs (AMD EPYC).", "r²SCAN+rVV10 single point on a slab in our DFT code, with a search for lower electronic states, 2 runs (72 to 81 atoms): 108 to 269 s each on 16 vCPUs (AMD EPYC, Intel Xeon).", "optB88-vdW single point on a slab in our DFT code, with a search for lower electronic states, 2 runs (72 to 81 atoms): 43 to 172 s each on 16 vCPUs (AMD EPYC, Intel Xeon).", "RPBE single point on a slab in our DFT code, with a search for lower electronic states, 2 runs (72 to 81 atoms): 35 to 69 s each on 16 vCPUs (AMD EPYC, Intel Xeon).", "searches for saddles and their ends with a learned potential, and not DFT (81 atoms): 18 s on one shared H100.", "rev-vdW-DF2 force constants of an adsorbate by finite differences in our DFT code, 2 runs (81 atoms): 359 to 629 s each on 16 vCPUs (AMD EPYC, Intel Xeon)."]}